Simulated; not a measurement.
{"formula": "BiMnPtO6", "space_group": "P4_2nm", "property": "band gap", "method": {"name": "HSE06, without phonons or spin–orbit coupling", "program": "dft", "known_error": "In our tests on 44 magnetic insulators of 3d metals, HSE06 missed the measured gap, mostly an edge of absorption, by 0.7 eV on average, and was usually too wide."}, "notes": ["Whether the gap is direct is judged in the zone of the magnetic cell, which is twice as large as the crystal's primitive cell and folds its bands.", "Spin–orbit coupling, which is left out, may narrow or close this gap.", "In our tests on 266 insulators with bismuth, it took 0.45 eV off the gap in the median, and up to 1.7.", "HSE06 can hold up moments and open a false gap in a compound that is really a metal, as many with one d electron or a mixed valence are.", "HSE06 with spin–orbit coupling isn't set up here for magnets.", "The remaining notes are on the crystal's structure and ground state.", "Without a U, r²SCAN can turn an insulating oxide or halide with moments into a metal.", "r²SCAN can give a metal moments that are too large, or that the real one lacks, and can choose the wrong order."], "structure": {"cell": {"a": 4.69, "c": 9.513}, "sites": [["Bi", "2a", 0, 0, 0], ["Mn", "2a", 0, 0, 0.3315], ["Pt", "2a", 0, 0, 0.6675], ["O", "4c", 0.1768, 0.1768, 0.4935], ["O", "4c", 0.2023, 0.2023, 0.8247], ["O", "4c", 0.1973, 0.1973, 0.1783]], "relaxed_in": "r²SCAN", "starting_structure": "a calculated one from the Alexandria database"}, "values": {"band_gap_eV": 0.45, "gap_type": "indirect", "least_direct_gap_eV": 1.03, "band_gap_with_spin_orbit_eV": null}, "ground_state": {"method": "r²SCAN", "program": "dft", "energy_above_hull_meV_per_atom": 140, "band_gap_eV": 0.0, "band_gap_with_spin_orbit_eV": 0.0, "magnetic_order": "antiferromagnetic"}, "run_times": {"this_property": ["HSE06 single point with band energies, 2 runs (36 atoms, 32 k-points, bands at 3 k-points, spin-polarised): 86 s to 2.8 min each on 32 vCPUs.", "PBEsol+U single point, 2 runs (36 atoms, 9 k-points, spin-polarised): 14 to 15 s each on 4 vCPUs (Intel Xeon).", "PBEsol+U search for the lowest filling of the orbitals (36 atoms, 9 k-points, spin-polarised, light settings): 34 s on 4 vCPUs (Intel Xeon).", "Together these used 2.3 vCPU-hours."]}}